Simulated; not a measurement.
{"formula": "La8Ga2Bi", "space_group": "C2/m", "property": "plasma frequency and Fermi velocity", "method": {"name": "r²SCAN", "program": "The DFT code and BoltzTraP2 26.3.1", "known_error": "In our tests on 28 metals, its plasma frequencies missed the measured ones by 13% in the median and were mostly too high, most of all in the magnets Fe and FeSn, at 1.7 and 2.6 times the measured."}, "notes": ["BoltzTraP2 interpolated the bands from 4225 irreducible k-points. The sums over the Fermi surface are at 300 K, without spin–orbit coupling. The plasma frequency is Drude's, unscreened. All electrons are taken to have one mean free path λ, which isn't calculated. Correlations that make electrons heavier are left out."], "values": {"plasma_frequency_eV": 2.19, "rms_fermi_velocity_1e5_m_per_s": 2.43, "resistivity_times_mean_free_path_1e-16_ohm_m2": 26.6, "lowest_plasma_frequency_eV": 1.93, "highest_plasma_frequency_eV": 2.53, "resistivity_times_mean_free_path_along_best_axis_1e-16_ohm_m2": 20.3, "resistivity_times_mean_free_path_along_worst_axis_1e-16_ohm_m2": 33.7}, "structure": {"cell": {"a": 18.049, "b": 4.926, "c": 8.381, "beta": 111.19}, "sites": [["La", "4i", 0.1111, 0, 0.44], ["La", "4i", 0.172, 0, 0.9259], ["La", "4i", 0.3356, 0, 0.74], ["La", "4i", 0.4431, 0, 0.2629], ["Ga", "4i", 0.2815, 0, 0.3204], ["Bi", "2a", 0, 0, 0]], "relaxed_in": "r²SCAN", "starting_structure": "a calculated one from the Alexandria database"}, "ground_state": {"method": "r²SCAN", "program": "dft", "energy_above_hull_meV_per_atom": 67, "magnetic_order": "none"}, "notes_on_the_results": {"notes": ["The plasma frequency is 2.53 eV along b, 2.08 at 14° from [101] and 1.93 at 20° from c, with a root mean square of 2.19. On their own k-mesh, these sums have 0.99 states per eV and atom at the Fermi level.", "The resistivity times λ is 20.3 × 10⁻¹⁶ Ω m² along b, 29.6 at 17° from [101] and 33.7 at 24° from c, with a harmonic mean of 26.6."]}, "run_times": {"this_property": ["r²SCAN single point with band energies, 11 runs (11 atoms, 135 k-points): from 15 s (bands at 72 k-points) to 93 s (bands at 1,408 k-points) on 16 vCPUs (AMD EPYC), summing to 9.2 min.", "BoltzTraP2, band interpolation and Boltzmann transport, 4 runs (11 atoms, 11 bands): from 4 s (72 irreducible k-points) to 10 s (1,334 irreducible k-points) on 4 vCPUs (AMD EPYC), summing to 24 s.", "BoltzTraP2, band interpolation and Boltzmann transport (11 atoms, 11 bands, 4,225 irreducible k-points): 42 s on 32 vCPUs (AMD EPYC).", "Together these used 2.9 vCPU-hours."]}}